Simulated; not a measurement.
{"formula": "Rb4GaBr7", "space_group": "C2", "property": "spin–orbit splittings at the band edges", "method": {"name": "r²SCAN with spin–orbit coupling", "program": "dft", "known_error": "In our tests on 11 semiconductors with no atom heavier than tellurium, r²SCAN's split-off energies were typically 5% under the measured ones (in Carrier and Wei, arXiv:cond-mat/0403409), while its gaps are usually too narrow, and its spin splittings have had only one test against measurement (Sakano et al., arXiv:1205.3005)."}, "notes": ["The bands, and so the gap, were made self-consistent with spin–orbit coupling, with no atom moved.", "Coordinates of k are in the reciprocal axes of the conventional cell.", "The remaining notes are on the crystal's structure and ground state.", "The gap of a halide in r²SCAN+rVV10 is typically 25 to 35% too narrow, by our tests."], "values": {"r²SCAN_gap_without_the_coupling_eV": 3.0, "r²SCAN_gap_with_the_coupling_eV": 2.93, "valence_top_at": "near k = (0.02, 0.06, 0)", "conduction_bottom_at": "Γ", "valence_spin_splitting_meV": 5, "valence_spin_splitting_coefficient_α_eV_Å": "under 0.05", "conduction_spin_splitting_meV": 0, "conduction_spin_splitting_coefficient_α_eV_Å": "under 0.05"}, "structure": {"cell": {"a": 14.531, "b": 6.832, "c": 10.135, "beta": 118.89}, "sites": [["Rb", "4c", 0.1293, 0, 0.8153], ["Rb", "4c", 0.1446, 0.5075, 0.5046], ["Ga", "2a", 0, 0.5137, 0], ["Br", "2a", 0, 0.1745, 0], ["Br", "4c", 0.1009, 0.5038, 0.8221], ["Br", "4c", 0.1225, 0.0104, 0.4754], ["Br", "4c", 0.1398, 0.6959, 0.1774]], "relaxed_in": "r²SCAN+rVV10", "starting_structure": "a calculated one from the Alexandria database"}, "ground_state": {"method": "r²SCAN+rVV10", "program": "dft", "energy_above_hull_meV_per_atom": 72, "magnetic_order": "none"}, "notes_on_the_results": {"notes": ["Without the coupling, neither edge is a threefold level that lies clear of the other bands, so no split-off energy is given.", "Spins at the valence edge: the band's two branches lie 5.5 meV apart. The edge lies 0.058 Å⁻¹ from Γ, where time reversal makes them meet, and 1.1 meV higher than the band there. Near Γ they have no splitting that is linear in k, or one with a coefficient under 0.05 eV Å. The fit gives about 0.047, which is too small to be resolved here.", "Spins at the conduction edge: the band's two branches lie within 1 meV of each other. Near Γ they have no splitting that is linear in k, or one with a coefficient under 0.05 eV Å. The fit gives about 0.021, which is too small to be resolved here."]}, "run_times": {"this_property": ["r²SCAN single point, 2 runs (12 atoms): 18 s (30 k-points) and 36 s (100 k-points) on 4 vCPUs (Intel Xeon).", "r²SCAN single point with band energies (12 atoms, 30 k-points, bands at 64 k-points): 7 s on 16 vCPUs (AMD EPYC).", "r²SCAN single point with band energies (12 atoms, 30 k-points, bands at 12 k-points): 27 s on 4 vCPUs (Intel Xeon).", "r²SCAN+SOC single point with band energies (12 atoms, 30 k-points, with a search for the band edges over many further k-points): 74 s on 16 vCPUs (Intel Xeon).", "Together these used 27 vCPU-minutes."]}}